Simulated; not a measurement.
{"series": "X• + HCl → X–Cl + H (X is the site's own atom), at the dangling bond that H109 leaves in a stack of SiO₂ on Si(001) (model 3), and in stacks of the same bonding, by the channel's share of Ge", "what_changes": "the channel's share of Ge", "about": "These values are gathered from the members' own records, and the series may have further members that aren't given here. A pair of members is compared in the methods that have both. The methods disagree on it if two put it in opposite orders, each by more than any stated margin, and it's otherwise too close to tell if one is within that margin. Signs are counted likewise. A percentage is null where the mean size is within the margin. Agreement between methods doesn't show that they're right.", "quantities": [{"quantity": "the barrier from the start, in eV", "methods_and_checks": [{"for": ["25%: a dangling bond on Si, backed by two Si and one Ge (a model of the Pb1 centre), with Si₀.₇₅Ge₀.₂₅"], "about": "Plane-wave PAW DFT, with waves that fade out about a cutoff of 510 eV and end at 561, the one k-point (¼, ¼, ¼) and 0.01 eV of Gaussian smearing. A learned potential proposed each route, and r²SCAN and HSE06 each relaxed its ends and its elastic band, unless a member's note says otherwise. The other hybrids are single points on HSE06's path, and the other functionals on r²SCAN's. Each member has its own lowest route, so the partner atoms can differ, as well as what the series changes. A route has a start and an end. Each is this route's own local minimum, with the reactants or the products side by side, and their lowest form can lie well under it. A site alone was relaxed once from the clean stack's structure, with no search for lower forms. Against 10 measured activation energies of H₂'s reaction with dangling bonds and of the H's loss, with zero-point terms, HSE06 was 0.35 eV off on average (16% of their size). That missed our marks, but beat predicting no change between like cases. The others' mean misses were: HISS 0.36 eV (17%), r²SCAN 0.39 eV (18%). At the Si and Ge of a channel, its barriers counted from H₂ in the gas were on average 0.33 eV too low (21%), and its energies to free an H atom 0.48 eV too high (18%). Some of the measured barriers count from H₂ dissolved in the oxide, which could move that first error by 0.1 eV (6%) either way. Those are all in Si, SiGe, SiC or SiO₂, and no other material's, passivant's or step's energy was checked. On SiO₂ on strained Si₀.₇₅Ge₀.₂₅(001): The disorder of so small a cell leaves a built-in field of about 0.5 V/nm in the film, in HSE06, which shifts its levels with depth. The alloy's order has two planes of pure Si and two of half Ge in turn, which a trend with depth will follow. The three planes beside interface 2 have no Ge."}, {"for": ["50%: a dangling bond on Si, backed by two Si and one Ge (a model of the Pb1 centre), with Si₀.₅Ge₀.₅"], "about": "Plane-wave PAW DFT, with waves that fade out about a cutoff of 510 eV and end at 561, the one k-point (¼, ¼, ¼) and 0.01 eV of Gaussian smearing. A learned potential proposed each route, and r²SCAN and HSE06 each relaxed its ends and its elastic band, unless a member's note says otherwise. The other hybrids are single points on HSE06's path, and the other functionals on r²SCAN's. Each member has its own lowest route, so the partner atoms can differ, as well as what the series changes. A route has a start and an end. Each is this route's own local minimum, with the reactants or the products side by side, and their lowest form can lie well under it. A site alone was relaxed once from the clean stack's structure, with no search for lower forms. Against 10 measured activation energies of H₂'s reaction with dangling bonds and of the H's loss, with zero-point terms, HSE06 was 0.35 eV off on average (16% of their size). That missed our marks, but beat predicting no change between like cases. The others' mean misses were: HISS 0.36 eV (17%), r²SCAN 0.39 eV (18%). At the Si and Ge of a channel, its barriers counted from H₂ in the gas were on average 0.33 eV too low (21%), and its energies to free an H atom 0.48 eV too high (18%). Some of the measured barriers count from H₂ dissolved in the oxide, which could move that first error by 0.1 eV (6%) either way. Those are all in Si, SiGe, SiC or SiO₂, and no other material's, passivant's or step's energy was checked. On SiO₂ on strained Si₀.₅Ge₀.₅(001): The disorder of so small a cell leaves a built-in field of about 0.5 V/nm in the film, in HSE06, which shifts its levels with depth."}], "members": [{"member": "25%: a dangling bond on Si, backed by two Si and one Ge (a model of the Pb1 centre), with Si₀.₇₅Ge₀.₂₅"}, {"member": "50%: a dangling bond on Si, backed by two Si and one Ge (a model of the Pb1 centre), with Si₀.₅Ge₀.₅"}]}, {"quantity": "the reverse barrier, in eV", "methods_and_checks": [{"for": ["25%: a dangling bond on Si, backed by two Si and one Ge (a model of the Pb1 centre), with Si₀.₇₅Ge₀.₂₅"], "about": "Plane-wave PAW DFT, with waves that fade out about a cutoff of 510 eV and end at 561, the one k-point (¼, ¼, ¼) and 0.01 eV of Gaussian smearing. A learned potential proposed each route, and r²SCAN and HSE06 each relaxed its ends and its elastic band, unless a member's note says otherwise. The other hybrids are single points on HSE06's path, and the other functionals on r²SCAN's. Each member has its own lowest route, so the partner atoms can differ, as well as what the series changes. A route has a start and an end. Each is this route's own local minimum, with the reactants or the products side by side, and their lowest form can lie well under it. A site alone was relaxed once from the clean stack's structure, with no search for lower forms. Against 10 measured activation energies of H₂'s reaction with dangling bonds and of the H's loss, with zero-point terms, HSE06 was 0.35 eV off on average (16% of their size). That missed our marks, but beat predicting no change between like cases. The others' mean misses were: HISS 0.36 eV (17%), r²SCAN 0.39 eV (18%). At the Si and Ge of a channel, its barriers counted from H₂ in the gas were on average 0.33 eV too low (21%), and its energies to free an H atom 0.48 eV too high (18%). Some of the measured barriers count from H₂ dissolved in the oxide, which could move that first error by 0.1 eV (6%) either way. Those are all in Si, SiGe, SiC or SiO₂, and no other material's, passivant's or step's energy was checked. On SiO₂ on strained Si₀.₇₅Ge₀.₂₅(001): The disorder of so small a cell leaves a built-in field of about 0.5 V/nm in the film, in HSE06, which shifts its levels with depth. The alloy's order has two planes of pure Si and two of half Ge in turn, which a trend with depth will follow. The three planes beside interface 2 have no Ge."}, {"for": ["50%: a dangling bond on Si, backed by two Si and one Ge (a model of the Pb1 centre), with Si₀.₅Ge₀.₅"], "about": "Plane-wave PAW DFT, with waves that fade out about a cutoff of 510 eV and end at 561, the one k-point (¼, ¼, ¼) and 0.01 eV of Gaussian smearing. A learned potential proposed each route, and r²SCAN and HSE06 each relaxed its ends and its elastic band, unless a member's note says otherwise. The other hybrids are single points on HSE06's path, and the other functionals on r²SCAN's. Each member has its own lowest route, so the partner atoms can differ, as well as what the series changes. A route has a start and an end. Each is this route's own local minimum, with the reactants or the products side by side, and their lowest form can lie well under it. A site alone was relaxed once from the clean stack's structure, with no search for lower forms. Against 10 measured activation energies of H₂'s reaction with dangling bonds and of the H's loss, with zero-point terms, HSE06 was 0.35 eV off on average (16% of their size). That missed our marks, but beat predicting no change between like cases. The others' mean misses were: HISS 0.36 eV (17%), r²SCAN 0.39 eV (18%). At the Si and Ge of a channel, its barriers counted from H₂ in the gas were on average 0.33 eV too low (21%), and its energies to free an H atom 0.48 eV too high (18%). Some of the measured barriers count from H₂ dissolved in the oxide, which could move that first error by 0.1 eV (6%) either way. Those are all in Si, SiGe, SiC or SiO₂, and no other material's, passivant's or step's energy was checked. On SiO₂ on strained Si₀.₅Ge₀.₅(001): The disorder of so small a cell leaves a built-in field of about 0.5 V/nm in the film, in HSE06, which shifts its levels with depth."}], "members": [{"member": "25%: a dangling bond on Si, backed by two Si and one Ge (a model of the Pb1 centre), with Si₀.₇₅Ge₀.₂₅", "HSE06": 0.39, "HISS": 0.51, "LC-ωPBE": 0.63, "r²SCAN": 0.28, "r²SCAN+rVV10": 0.28, "RPBE": 0.28}, {"member": "50%: a dangling bond on Si, backed by two Si and one Ge (a model of the Pb1 centre), with Si₀.₅Ge₀.₅", "HSE06": 0.39, "HISS": 0.5, "LC-ωPBE": 0.63, "r²SCAN": 0.27, "r²SCAN+rVV10": 0.28, "RPBE": 0.28}], "agreement": {"margin": 0.05, "all methods": {"on_each_member's_sign": {"agree": 2, "disagree": 0}, "on_each_pair's_order": {"agree": 0, "disagree": 0, "too_close_to_tell": 1}}, "HISS against HSE06": {"on_each_member's_sign": {"agree": 2, "disagree": 0}, "on_each_pair's_order": {"agree": 0, "disagree": 0, "too_close_to_tell": 1}, "mean_difference": 0.115, "mean_absolute_difference_as_percent_of_the_mean_size": 29.5, "mean_absolute_difference_in_changes_between_members_as_percent_of_their_mean_size": null}, "LC-ωPBE against HSE06": {"on_each_member's_sign": {"agree": 2, "disagree": 0}, "on_each_pair's_order": {"agree": 0, "disagree": 0, "too_close_to_tell": 1}, "mean_difference": 0.24, "mean_absolute_difference_as_percent_of_the_mean_size": 61.5, "mean_absolute_difference_in_changes_between_members_as_percent_of_their_mean_size": null}, "r²SCAN against HSE06": {"on_each_member's_sign": {"agree": 2, "disagree": 0}, "on_each_pair's_order": {"agree": 0, "disagree": 0, "too_close_to_tell": 1}, "mean_difference": -0.115, "mean_absolute_difference_as_percent_of_the_mean_size": 29.5, "mean_absolute_difference_in_changes_between_members_as_percent_of_their_mean_size": null}, "r²SCAN+rVV10 against HSE06": {"on_each_member's_sign": {"agree": 2, "disagree": 0}, "on_each_pair's_order": {"agree": 0, "disagree": 0, "too_close_to_tell": 1}, "mean_difference": -0.11, "mean_absolute_difference_as_percent_of_the_mean_size": 28.2, "mean_absolute_difference_in_changes_between_members_as_percent_of_their_mean_size": null}, "RPBE against HSE06": {"on_each_member's_sign": {"agree": 2, "disagree": 0}, "on_each_pair's_order": {"agree": 0, "disagree": 0, "too_close_to_tell": 1}, "mean_difference": -0.11, "mean_absolute_difference_as_percent_of_the_mean_size": 28.2, "mean_absolute_difference_in_changes_between_members_as_percent_of_their_mean_size": null}}}, {"quantity": "the reaction energy, in eV", "methods_and_checks": [{"for": ["25%: a dangling bond on Si, backed by two Si and one Ge (a model of the Pb1 centre), with Si₀.₇₅Ge₀.₂₅"], "about": "Plane-wave PAW DFT, with waves that fade out about a cutoff of 510 eV and end at 561, the one k-point (¼, ¼, ¼) and 0.01 eV of Gaussian smearing. A learned potential proposed each route, and r²SCAN and HSE06 each relaxed its ends and its elastic band, unless a member's note says otherwise. The other hybrids are single points on HSE06's path, and the other functionals on r²SCAN's. Each member has its own lowest route, so the partner atoms can differ, as well as what the series changes. A route has a start and an end. Each is this route's own local minimum, with the reactants or the products side by side, and their lowest form can lie well under it. A site alone was relaxed once from the clean stack's structure, with no search for lower forms. Against 10 measured activation energies of H₂'s reaction with dangling bonds and of the H's loss, with zero-point terms, HSE06 was 0.35 eV off on average (16% of their size). That missed our marks, but beat predicting no change between like cases. The others' mean misses were: HISS 0.36 eV (17%), r²SCAN 0.39 eV (18%). At the Si and Ge of a channel, its barriers counted from H₂ in the gas were on average 0.33 eV too low (21%), and its energies to free an H atom 0.48 eV too high (18%). Some of the measured barriers count from H₂ dissolved in the oxide, which could move that first error by 0.1 eV (6%) either way. Those are all in Si, SiGe, SiC or SiO₂, and no other material's, passivant's or step's energy was checked. On SiO₂ on strained Si₀.₇₅Ge₀.₂₅(001): The disorder of so small a cell leaves a built-in field of about 0.5 V/nm in the film, in HSE06, which shifts its levels with depth. The alloy's order has two planes of pure Si and two of half Ge in turn, which a trend with depth will follow. The three planes beside interface 2 have no Ge."}, {"for": ["50%: a dangling bond on Si, backed by two Si and one Ge (a model of the Pb1 centre), with Si₀.₅Ge₀.₅"], "about": "Plane-wave PAW DFT, with waves that fade out about a cutoff of 510 eV and end at 561, the one k-point (¼, ¼, ¼) and 0.01 eV of Gaussian smearing. A learned potential proposed each route, and r²SCAN and HSE06 each relaxed its ends and its elastic band, unless a member's note says otherwise. The other hybrids are single points on HSE06's path, and the other functionals on r²SCAN's. Each member has its own lowest route, so the partner atoms can differ, as well as what the series changes. A route has a start and an end. Each is this route's own local minimum, with the reactants or the products side by side, and their lowest form can lie well under it. A site alone was relaxed once from the clean stack's structure, with no search for lower forms. Against 10 measured activation energies of H₂'s reaction with dangling bonds and of the H's loss, with zero-point terms, HSE06 was 0.35 eV off on average (16% of their size). That missed our marks, but beat predicting no change between like cases. The others' mean misses were: HISS 0.36 eV (17%), r²SCAN 0.39 eV (18%). At the Si and Ge of a channel, its barriers counted from H₂ in the gas were on average 0.33 eV too low (21%), and its energies to free an H atom 0.48 eV too high (18%). Some of the measured barriers count from H₂ dissolved in the oxide, which could move that first error by 0.1 eV (6%) either way. Those are all in Si, SiGe, SiC or SiO₂, and no other material's, passivant's or step's energy was checked. On SiO₂ on strained Si₀.₅Ge₀.₅(001): The disorder of so small a cell leaves a built-in field of about 0.5 V/nm in the film, in HSE06, which shifts its levels with depth."}], "members": [{"member": "25%: a dangling bond on Si, backed by two Si and one Ge (a model of the Pb1 centre), with Si₀.₇₅Ge₀.₂₅", "HSE06": 1.29, "HISS": 1.24, "LC-ωPBE": 1.21, "r²SCAN": 1.33, "r²SCAN+rVV10": 1.31, "RPBE": 1.48}, {"member": "50%: a dangling bond on Si, backed by two Si and one Ge (a model of the Pb1 centre), with Si₀.₅Ge₀.₅", "HSE06": 1.29, "HISS": 1.23, "LC-ωPBE": 1.21, "r²SCAN": 1.33, "r²SCAN+rVV10": 1.31, "RPBE": 1.48}], "agreement": {"margin": 0.05, "all methods": {"on_each_member's_sign": {"agree": 2, "disagree": 0}, "on_each_pair's_order": {"agree": 0, "disagree": 0, "too_close_to_tell": 1}}, "HISS against HSE06": {"on_each_member's_sign": {"agree": 2, "disagree": 0}, "on_each_pair's_order": {"agree": 0, "disagree": 0, "too_close_to_tell": 1}, "mean_difference": -0.055, "mean_absolute_difference_as_percent_of_the_mean_size": 4.3, "mean_absolute_difference_in_changes_between_members_as_percent_of_their_mean_size": null}, "LC-ωPBE against HSE06": {"on_each_member's_sign": {"agree": 2, "disagree": 0}, "on_each_pair's_order": {"agree": 0, "disagree": 0, "too_close_to_tell": 1}, "mean_difference": -0.08, "mean_absolute_difference_as_percent_of_the_mean_size": 6.2, "mean_absolute_difference_in_changes_between_members_as_percent_of_their_mean_size": null}, "r²SCAN against HSE06": {"on_each_member's_sign": {"agree": 2, "disagree": 0}, "on_each_pair's_order": {"agree": 0, "disagree": 0, "too_close_to_tell": 1}, "mean_difference": 0.04, "mean_absolute_difference_as_percent_of_the_mean_size": 3.1, "mean_absolute_difference_in_changes_between_members_as_percent_of_their_mean_size": null}, "r²SCAN+rVV10 against HSE06": {"on_each_member's_sign": {"agree": 2, "disagree": 0}, "on_each_pair's_order": {"agree": 0, "disagree": 0, "too_close_to_tell": 1}, "mean_difference": 0.02, "mean_absolute_difference_as_percent_of_the_mean_size": 1.6, "mean_absolute_difference_in_changes_between_members_as_percent_of_their_mean_size": null}, "RPBE against HSE06": {"on_each_member's_sign": {"agree": 2, "disagree": 0}, "on_each_pair's_order": {"agree": 0, "disagree": 0, "too_close_to_tell": 1}, "mean_difference": 0.19, "mean_absolute_difference_as_percent_of_the_mean_size": 14.7, "mean_absolute_difference_in_changes_between_members_as_percent_of_their_mean_size": null}}}, {"quantity": "the top's height over the separated reactants, with the site neutral, any molecule in the gas and any carrier at the band edge of the material that each member names, in eV", "methods_and_checks": [{"for": ["25%: a dangling bond on Si, backed by two Si and one Ge (a model of the Pb1 centre), with Si₀.₇₅Ge₀.₂₅"], "about": "Plane-wave PAW DFT, with waves that fade out about a cutoff of 510 eV and end at 561, the one k-point (¼, ¼, ¼) and 0.01 eV of Gaussian smearing. A learned potential proposed each route, and r²SCAN and HSE06 each relaxed its ends and its elastic band, unless a member's note says otherwise. The other hybrids are single points on HSE06's path, and the other functionals on r²SCAN's. Each member has its own lowest route, so the partner atoms can differ, as well as what the series changes. A route has a start and an end. Each is this route's own local minimum, with the reactants or the products side by side, and their lowest form can lie well under it. A site alone was relaxed once from the clean stack's structure, with no search for lower forms. Against 10 measured activation energies of H₂'s reaction with dangling bonds and of the H's loss, with zero-point terms, HSE06 was 0.35 eV off on average (16% of their size). That missed our marks, but beat predicting no change between like cases. The others' mean misses were: HISS 0.36 eV (17%), r²SCAN 0.39 eV (18%). At the Si and Ge of a channel, its barriers counted from H₂ in the gas were on average 0.33 eV too low (21%), and its energies to free an H atom 0.48 eV too high (18%). Some of the measured barriers count from H₂ dissolved in the oxide, which could move that first error by 0.1 eV (6%) either way. Those are all in Si, SiGe, SiC or SiO₂, and no other material's, passivant's or step's energy was checked. On SiO₂ on strained Si₀.₇₅Ge₀.₂₅(001): The disorder of so small a cell leaves a built-in field of about 0.5 V/nm in the film, in HSE06, which shifts its levels with depth. The alloy's order has two planes of pure Si and two of half Ge in turn, which a trend with depth will follow. The three planes beside interface 2 have no Ge."}, {"for": ["50%: a dangling bond on Si, backed by two Si and one Ge (a model of the Pb1 centre), with Si₀.₅Ge₀.₅"], "about": "Plane-wave PAW DFT, with waves that fade out about a cutoff of 510 eV and end at 561, the one k-point (¼, ¼, ¼) and 0.01 eV of Gaussian smearing. A learned potential proposed each route, and r²SCAN and HSE06 each relaxed its ends and its elastic band, unless a member's note says otherwise. The other hybrids are single points on HSE06's path, and the other functionals on r²SCAN's. Each member has its own lowest route, so the partner atoms can differ, as well as what the series changes. A route has a start and an end. Each is this route's own local minimum, with the reactants or the products side by side, and their lowest form can lie well under it. A site alone was relaxed once from the clean stack's structure, with no search for lower forms. Against 10 measured activation energies of H₂'s reaction with dangling bonds and of the H's loss, with zero-point terms, HSE06 was 0.35 eV off on average (16% of their size). That missed our marks, but beat predicting no change between like cases. The others' mean misses were: HISS 0.36 eV (17%), r²SCAN 0.39 eV (18%). At the Si and Ge of a channel, its barriers counted from H₂ in the gas were on average 0.33 eV too low (21%), and its energies to free an H atom 0.48 eV too high (18%). Some of the measured barriers count from H₂ dissolved in the oxide, which could move that first error by 0.1 eV (6%) either way. Those are all in Si, SiGe, SiC or SiO₂, and no other material's, passivant's or step's energy was checked. On SiO₂ on strained Si₀.₅Ge₀.₅(001): The disorder of so small a cell leaves a built-in field of about 0.5 V/nm in the film, in HSE06, which shifts its levels with depth."}], "members": [{"member": "25%: a dangling bond on Si, backed by two Si and one Ge (a model of the Pb1 centre), with Si₀.₇₅Ge₀.₂₅"}, {"member": "50%: a dangling bond on Si, backed by two Si and one Ge (a model of the Pb1 centre), with Si₀.₅Ge₀.₅"}]}, {"quantity": "the reaction energy between the separated reactants and products, in eV", "methods_and_checks": [{"for": ["25%: a dangling bond on Si, backed by two Si and one Ge (a model of the Pb1 centre), with Si₀.₇₅Ge₀.₂₅"], "about": "Plane-wave PAW DFT, with waves that fade out about a cutoff of 510 eV and end at 561, the one k-point (¼, ¼, ¼) and 0.01 eV of Gaussian smearing. A learned potential proposed each route, and r²SCAN and HSE06 each relaxed its ends and its elastic band, unless a member's note says otherwise. The other hybrids are single points on HSE06's path, and the other functionals on r²SCAN's. Each member has its own lowest route, so the partner atoms can differ, as well as what the series changes. A route has a start and an end. Each is this route's own local minimum, with the reactants or the products side by side, and their lowest form can lie well under it. A site alone was relaxed once from the clean stack's structure, with no search for lower forms. Against 10 measured activation energies of H₂'s reaction with dangling bonds and of the H's loss, with zero-point terms, HSE06 was 0.35 eV off on average (16% of their size). That missed our marks, but beat predicting no change between like cases. The others' mean misses were: HISS 0.36 eV (17%), r²SCAN 0.39 eV (18%). At the Si and Ge of a channel, its barriers counted from H₂ in the gas were on average 0.33 eV too low (21%), and its energies to free an H atom 0.48 eV too high (18%). Some of the measured barriers count from H₂ dissolved in the oxide, which could move that first error by 0.1 eV (6%) either way. Those are all in Si, SiGe, SiC or SiO₂, and no other material's, passivant's or step's energy was checked. On SiO₂ on strained Si₀.₇₅Ge₀.₂₅(001): The disorder of so small a cell leaves a built-in field of about 0.5 V/nm in the film, in HSE06, which shifts its levels with depth. The alloy's order has two planes of pure Si and two of half Ge in turn, which a trend with depth will follow. The three planes beside interface 2 have no Ge."}, {"for": ["50%: a dangling bond on Si, backed by two Si and one Ge (a model of the Pb1 centre), with Si₀.₅Ge₀.₅"], "about": "Plane-wave PAW DFT, with waves that fade out about a cutoff of 510 eV and end at 561, the one k-point (¼, ¼, ¼) and 0.01 eV of Gaussian smearing. A learned potential proposed each route, and r²SCAN and HSE06 each relaxed its ends and its elastic band, unless a member's note says otherwise. The other hybrids are single points on HSE06's path, and the other functionals on r²SCAN's. Each member has its own lowest route, so the partner atoms can differ, as well as what the series changes. A route has a start and an end. Each is this route's own local minimum, with the reactants or the products side by side, and their lowest form can lie well under it. A site alone was relaxed once from the clean stack's structure, with no search for lower forms. Against 10 measured activation energies of H₂'s reaction with dangling bonds and of the H's loss, with zero-point terms, HSE06 was 0.35 eV off on average (16% of their size). That missed our marks, but beat predicting no change between like cases. The others' mean misses were: HISS 0.36 eV (17%), r²SCAN 0.39 eV (18%). At the Si and Ge of a channel, its barriers counted from H₂ in the gas were on average 0.33 eV too low (21%), and its energies to free an H atom 0.48 eV too high (18%). Some of the measured barriers count from H₂ dissolved in the oxide, which could move that first error by 0.1 eV (6%) either way. Those are all in Si, SiGe, SiC or SiO₂, and no other material's, passivant's or step's energy was checked. On SiO₂ on strained Si₀.₅Ge₀.₅(001): The disorder of so small a cell leaves a built-in field of about 0.5 V/nm in the film, in HSE06, which shifts its levels with depth."}], "members": [{"member": "25%: a dangling bond on Si, backed by two Si and one Ge (a model of the Pb1 centre), with Si₀.₇₅Ge₀.₂₅", "HSE06": 1.5, "HISS": 1.39, "LC-ωPBE": 1.4, "r²SCAN": 1.4, "r²SCAN+rVV10": 1.18, "RPBE": 2.02}, {"member": "50%: a dangling bond on Si, backed by two Si and one Ge (a model of the Pb1 centre), with Si₀.₅Ge₀.₅", "HSE06": 1.5, "HISS": 1.39, "LC-ωPBE": 1.4, "r²SCAN": 1.4, "r²SCAN+rVV10": 1.18, "RPBE": 2.02}], "agreement": {"margin": 0.05, "all methods": {"on_each_member's_sign": {"agree": 2, "disagree": 0}, "on_each_pair's_order": {"agree": 0, "disagree": 0, "too_close_to_tell": 1}}, "HISS against HSE06": {"on_each_member's_sign": {"agree": 2, "disagree": 0}, "on_each_pair's_order": {"agree": 0, "disagree": 0, "too_close_to_tell": 1}, "mean_difference": -0.11, "mean_absolute_difference_as_percent_of_the_mean_size": 7.3, "mean_absolute_difference_in_changes_between_members_as_percent_of_their_mean_size": null}, "LC-ωPBE against HSE06": {"on_each_member's_sign": {"agree": 2, "disagree": 0}, "on_each_pair's_order": {"agree": 0, "disagree": 0, "too_close_to_tell": 1}, "mean_difference": -0.1, "mean_absolute_difference_as_percent_of_the_mean_size": 6.7, "mean_absolute_difference_in_changes_between_members_as_percent_of_their_mean_size": null}, "r²SCAN against HSE06": {"on_each_member's_sign": {"agree": 2, "disagree": 0}, "on_each_pair's_order": {"agree": 0, "disagree": 0, "too_close_to_tell": 1}, "mean_difference": -0.1, "mean_absolute_difference_as_percent_of_the_mean_size": 6.7, "mean_absolute_difference_in_changes_between_members_as_percent_of_their_mean_size": null}, "r²SCAN+rVV10 against HSE06": {"on_each_member's_sign": {"agree": 2, "disagree": 0}, "on_each_pair's_order": {"agree": 0, "disagree": 0, "too_close_to_tell": 1}, "mean_difference": -0.32, "mean_absolute_difference_as_percent_of_the_mean_size": 21.3, "mean_absolute_difference_in_changes_between_members_as_percent_of_their_mean_size": null}, "RPBE against HSE06": {"on_each_member's_sign": {"agree": 2, "disagree": 0}, "on_each_pair's_order": {"agree": 0, "disagree": 0, "too_close_to_tell": 1}, "mean_difference": 0.52, "mean_absolute_difference_as_percent_of_the_mean_size": 34.7, "mean_absolute_difference_in_changes_between_members_as_percent_of_their_mean_size": null}}}]}